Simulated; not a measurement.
{"formula": "BaSb2O6", "space_group": "P-31m", "property": "point defect", "of": {"defect": "interstitial H"}, "method": {"name": "r²SCAN supercell at one k-point, searched from several starting structures in PBEsol, corrected for its size, and set against HSE06's band edges", "program": "VASP 6.6.1, with our DFT code for the band edges and the permittivity, and pydefect 0.10.1 for the correction", "known_error": "This sort of defect wasn't checked systematically, but donors' levels deeper than 0.1 eV were 0.4 eV from measured ones on average, and anion vacancies' 0.6 eV; formation energies were 0.5 eV off for Schottky and Frenkel pairs, nearly all in halides, and a like calculation of neutral oxygen vacancies was 0.8 eV off."}, "notes": ["Charges from +1 to −1 were calculated, in a supercell of 72 atoms whose images lie 10.6 Å apart. There, at one mean-value k-point, away from Γ, VASP relaxed ten defect structures with PBEsol, and then, with r²SCAN, the best at each charge that the defect held. A relaxation stops, often at its first step in the second functional, once it is predicted to gain under 4 meV more in the first or 8 meV in the second, and that gain is counted. One that runs out of steps may have up to 50 meV left. The size correction (after Kumagai and Oba) uses a static permittivity of 7.7 to 10.1 by axis.", "Only its likeliest places were calculated, so a lower one may have been missed. Only the nearest neighbours are listed, so longer bonds may be left out. HSE06 often makes so wide a gap too narrow, by a few tenths of an eV or, in the widest, by over 2 eV, so levels may lie further from one edge or both than is given, and one just inside the true gap may be missed. The edges' error also passes into the formation energies of charged states, and of those with a shallow or localised carrier.", "The remaining notes are on the crystal's structure and ground state.", "The gap in r²SCAN is typically 20 to 30% too narrow, by our tests."], "caution": "Some of these results are doubtful; see the notes after them.", "structure": {"cell": {"a": 5.323, "c": 5.808}, "sites": [["Ba", "1a", 0, 0, 0], ["Sb", "2d", "1/3", "2/3", 0.5], ["O", "6k", 0.3851, 0, 0.6928]], "relaxed_in": "r²SCAN", "starting_structure": "a measured one from the Crystallography Open Database"}, "values": {"host_band_gap_eV": 4.83, "stable_charges": [1, 0], "further_charges_may_be_stable": true, "transition_levels": [{"charges": "+1/0", "above_valence_band_eV": null, "below_conduction_band_eV": null}], "formation_energy_with_fermi_level_at_valence_band_top_eV": {"+1": -2.34, "0": null, "-1": 7.21}, "formation_energy_with_fermi_level_in_mid_gap_eV": 0.07, "growth_for_these_energies": {"favours_the_defect": "most", "chemical_potentials_from_elements_at_0_K_eV": {"H": -0.71}, "in_equilibrium_with": ["H₂ gas at 1000 K and 1 bar"]}, "unpaired_electrons": {"+1": 0, "0": 1}}, "ground_state": {"method": "r²SCAN", "program": "our DFT code", "energy_above_hull_meV_per_atom": 0, "magnetic_order": "none"}, "notes_on_the_results": {"notes": ["Aligned by the mean electrostatic potential, HSE06's valence-band top lies 0.80 eV below r²SCAN's, and its conduction-band bottom 0.31 eV above r²SCAN's, whose gap is 3.72 eV with the supercell's settings. These values leave out spin–orbit coupling, which hardly changes the ground state's gap. Unless it is said below, a deep level stays put while those edges move, so its depth changes by that edge's shift.", "It isn't known whether the defect can turn negative.", "At a charge of +1, it has 1 O at 0.99 Å. At a charge of 0 the defect has the localised electron. 33% of its orbital is on one Sb, with 57% in all on five O nearby. The Sb's 6 bonds to O, of 1.97 to 2.16 Å, lengthen by between 0.02 and 0.43 Å.", "The following capture's numbers are only for information, and aren't settled, since the energy of one of its two charges isn't. At a charge of 0 the defect can capture a hole from the valence-band top, which frees 3.84 eV. The atoms then move, by 4.5 amu^½ Å in mass-weighted distance, and give 1.70 eV to phonons, so the emission peaks at 2.15 eV. Of that relaxation, 0.31 eV is the correction for the cell's size, mostly for the ions' polarisation beyond it. The motion and its forces are only those within the cell. By the forces that set off that motion, the phonons' mean energy is 54 meV, and so the Huang–Rhys factor is 31. That makes the band 0.71 eV wide at half its height in the cold, and 0.81 eV at 300 K. The two states' parabolas cross 0.68 eV up, which is the classical barrier to capture without light. Any error in HSE06's gap passes into these energies.", "At a charge of 0 the electron is loosely trapped. In our tests such ones came out up to 1.1 eV deeper than in HSE06, so that charge's energy and levels aren't settled.", "These numbers aren't settled, and are only for information. With the Fermi level at the valence-band top, the formation energy came out at 1.50 eV at a charge of 0. A localised carrier's energy is from an orbital of the distorted cell without it, and moves with its band edge from r²SCAN to HSE06. Counted from the valence-band top, the runs put the level (+1/0) at 3.84 eV.", "H₂ is taken as no richer than at 1000 K and 1 bar, and all else is at 0 K. Steam and hydrogen's other gaseous compounds are counted only as solids at 0 K, so in a crystal that hydrogen reduces easily the true formation energy is higher. With the Fermi level less than 2.34 eV above the valence-band top its energy is below zero, so it would form until it had pushed the Fermi level back.", "The remaining notes are on the crystal's structure and ground state.", "Learned potentials relaxed some other structures of this formula and put them higher, and DFT didn't calculate them, so one may still be lower."]}, "run_times": {"this_property": ["Our DFT code, r²SCAN single point (9 atoms, 81 k-points): 6 s on 4 vCPUs (AMD EPYC).", "Our DFT code, HSE06 single point with band energies (9 atoms, 4×4×4 k-mesh, bands at 2 k-points): 26 s on 16 vCPUs (AMD EPYC).", "Our DFT code, r²SCAN single point with band energies (9 atoms, 180 k-points, bands at 4 k-points): 10 s on 4 vCPUs (AMD EPYC).", "Our DFT code, r²SCAN DFPT Γ-point phonons, permittivity and Born charges with their ground state (9 atoms, 81 k-points, further k-points of its own for the field's response): 18 s on 16 vCPUs (AMD EPYC).", "pydefect, finite-size charge corrections, 14 runs: 3 to 4 s each on 4 vCPUs (AMD EPYC), summing to 43 s.", "Its runs, timed or not, include those on the perfect crystal, and any on an element, but not those behind its hull of competing phases."]}}